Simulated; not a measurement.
{"formula": "Ti4O3N", "space_group": "Pm-3m", "property": "electric field gradients and quadrupole couplings", "method": {"name": "r²SCAN", "program": "dft", "known_error": "In our tests on 74 crystals, none a known magnet or with a U, 83 quadrupole couplings lay typically 10% from the measured ones, but small ones can be far off, and in four salts with nearly degenerate d orbitals Fe's Mössbauer splittings were mostly 1.6 to 3 times too large."}, "notes": ["The gradients are for atoms at rest. Vzz is the tensor's principal value of largest size. A coupling is the size of eQVzz/h, for the isotope's tabulated quadrupole moment Q (Stone, IAEA, INDC(NDS)-0833, 2021). A site's number counts its element's sites in the structure's order.", "The gradients are those of the magnetic state, whose order, uneven filling of the orbitals or slight distortion can give a site a gradient or an asymmetry that the structure's symmetry forbids. Where it makes a site's atoms differ, the largest is given. An NQR line leaves out the hyperfine field of that order, which would split it.", "The remaining notes are on the crystal's structure and ground state.", "Without a U, r²SCAN can turn an insulating oxide or halide with moments into a metal.", "r²SCAN can give a metal moments that are too large, or that the real one lacks, and can choose the wrong order."], "caution": "Some of these results are doubtful; see the notes after them.", "structure": {"cell": {"a": 4.262}, "sites": [["Ti", "1a", 0, 0, 0], ["Ti", "3c", 0, 0.5, 0.5], ["O", "3d", 0.5, 0, 0], ["N", "1b", 0.5, 0.5, 0.5]], "relaxed_in": "r²SCAN", "starting_structure": "an ordered model of a disordered alloy, made by putting other elements into a structure from the Materials Project or the Crystallography Open Database and relaxing it with the learned potential PET-OMat"}, "values": {"sites": {"Ti1": {"Vzz_1e21_V_per_m2": 0.0}, "Ti2": {"Vzz_1e21_V_per_m2": -3.57, "asymmetry": 0.0, "Vzz_axis": "along ⟨100⟩ (towards a neighbouring N)", "isotope": "49Ti", "quadrupole_coupling_size_MHz": 21.3, "highest_NQR_line_MHz": 4.57}, "O": {"Vzz_1e21_V_per_m2": -0.31, "asymmetry": 0.0, "isotope": "17O", "quadrupole_coupling_size_MHz": 0.194, "highest_NQR_line_MHz": 0.058}, "N": {"Vzz_1e21_V_per_m2": 0.0}}}, "ground_state": {"method": "r²SCAN", "program": "dft", "energy_above_hull_meV_per_atom": 207, "magnetic_order": "ferrimagnetic"}, "notes_on_the_results": {"notes": ["At O, a coarser mesh of k-points may change the gradient by up to a quarter, or by 0.04 × 10²¹ V/m² where it is small."]}, "run_times": {"this_property": ["r²SCAN single point with electric field gradients (8 atoms, 5,324 k-points, spin-polarised): 27 s on 16 vCPUs (AMD EPYC).", "r²SCAN single point with electric field gradients (8 atoms, 2,916 k-points, spin-polarised): 43 s on 4 vCPUs (AMD EPYC).", "Together these used 10 vCPU-minutes."]}}